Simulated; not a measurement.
{"formula": "Ti2CdC", "space_group": "P6_3/mmc", "property": "relaxed structure and formation energy", "method": {"name": "r²SCAN", "program": "dft", "known_error": "On alloys and other crystals with few anions or none in our tests, it missed measured formation enthalpies by 0.05 eV per atom and volumes by 1.5% on average. Its competing phases and elements may have used any of our builds. Put on one zero, their energies agreed within 0.13 meV per atom in nine of ten, but about one magnetic run in fifty ended in another state."}, "notes": ["A learned potential took the relaxation's first steps, and DFT finished it. No distortion of lower symmetry was looked for, except any that an order of spins or orbitals brings, so the crystal may be unstable against one.", "The hull is built from a list of measured and predicted phases of these elements, in the same method. Most of those were relaxed by a learned potential and then loosely by DFT, which in a few left the potential's cell as it was.", "In our tests the cohesive energies of 22 transition metals missed by 0.4 eV per atom on average, and a compound carries its elements' errors in proportion.", "The states at the Fermi level are averaged over about 0.1 eV.", "The formation energy is relative to ω-Ti (lower in r²SCAN than its usual form), hcp Cd and graphite.", "A real form can lie above another if it is made at high pressure or temperature. DFT can also misrank two forms, as r²SCAN puts rutile above anatase, and hcp Co above bcc."], "values": {"formation_energy_eV_per_atom": -0.627, "energy_above_hull_meV_per_atom": 14, "cohesive_energy_eV_per_atom": 5.14, "band_gap_eV": 0.0, "states_at_fermi_level_per_eV_per_atom": 0.46, "unenhanced_sommerfeld_coefficient_mJ_per_K2_per_mol_of_atoms": 1.09, "density_g_per_cm3": 6.13, "volume_Å3_per_atom": 14.92, "magnetic_order": "none", "dimensions_of_bonding": 3, "is_polar": false, "nearest_neighbours_Å": {"Ti–C": 2.11, "Ti–Cd": 3.06}, "neighbours": {"Ti": "3 C at 2.11 Å, 9 Ti (3 at 2.88 and 6 at 3.09 Å) and 3 Cd at 3.06 Å", "Cd": "6 Ti at 3.06 Å and 6 Cd at 3.09 Å [anticuboctahedron]", "C": "6 Ti at 2.11 Å [CTi₆ octahedron, angles 86 to 94°]"}, "lowest_mixture_of_other_formulas": [{"formula": "Ti3CdC2", "space_group": "P6_3/mmc", "share_of_atoms": 0.429, "formation_energy_eV_per_atom": -0.782, "structure_is_from": "OQMD"}, {"formula": "Ti3CdC", "space_group": "Pm-3m", "share_of_atoms": 0.357, "formation_energy_eV_per_atom": -0.52, "structure_is_from": "Alexandria"}, {"formula": "Ti2Cd3C", "space_group": "P6_3/mmc", "share_of_atoms": 0.214, "formation_energy_eV_per_atom": -0.447, "structure_is_from": "our own calculations"}], "energy_above_that_mixture_meV_per_atom": -11}, "structure": {"cell": {"a": 3.087, "c": 14.459}, "sites": [["Ti", "4f", "1/3", "2/3", 0.578], ["Cd", "2c", "1/3", "2/3", 0.25], ["C", "2a", 0, 0, 0]], "relaxed_in": "r²SCAN", "before_relaxation": {"source": "a calculated one from the Materials Project", "space_group": "P6_3/mmc", "cell": {"a": 3.09, "c": 14.463}, "sites": [["Ti", "4f", "1/3", "2/3", 0.5782], ["Cd", "2c", "1/3", "2/3", 0.25], ["C", "2a", 0, 0, 0]]}}, "notes_on_the_results": {"notes": ["Through its 3 C, Ti shares edges with 3 Ti, and corners with 9 Ti (Ti–C–Ti 94 to 180°). That count leaves out Cd.", "The crystal lies 14 meV per atom above another structure of this formula, one from Alexandria in space group R-3m. That structure has a formation energy of −0.642 eV per atom and 14.9 Å³ per atom, and is listed with 4 atoms in its primitive cell. On its own mesh of k-points, that structure's gap is zero in r²SCAN.", "The relaxed crystal is itself among the listed phases, one from the Materials Project, and the Materials Project or the COD lists a sample in its space group.", "No lower state came from starting with parallel spins."]}, "run_times": {"relaxation_and_ground_state": ["r²SCAN single point, 5 runs (8 atoms): from 4 s (128 k-points, spin-polarised) to 10 s (432 k-points, spin-polarised, light settings) on 4 vCPUs, summing to 31 s.", "r²SCAN relaxation (8 atoms, 432 k-points, 6 steps): 8 s on 4 vCPUs (AMD EPYC 9R45).", "r²SCAN single point with band energies (8 atoms, 507 k-points, bands at 164 k-points): 27 s on 4 vCPUs (Intel Xeon Platinum 8259CL).", "Together these used 4.4 vCPU-minutes."]}}